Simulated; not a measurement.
{"formula": "Sr2V2O7", "space_group": "P-1", "property": "dielectric response", "method": {"name": "r²SCAN perturbation theory, at 0 K", "program": "dft", "known_error": "In our tests against measurements, in r²SCAN, electronic permittivities under 5, in transition metals' compounds, were typically 10% off (4 crystals), and static ones under 20 were 4% off (85, mostly measured at room temperature)."}, "notes": ["The indices and the reflectance, at normal incidence, hold well below the gap and above the vibrations, and the polarisability is by Clausius and Mossotti's relation. A single permittivity is a mean over directions, and the single index and the reflectance follow from the mean electronic permittivity. The principal indices are listed lowest first, and the birefringence is their spread.", "Tensors have x along a and y in the plane of a and b, and a Born tensor is that of the atom at its site's listed position, with a row for each direction of the field. An element's sites are numbered in the structure's order.", "The listed frequencies are harmonic, at Γ and transverse, with each degenerate set given once. Stability away from Γ wasn't calculated.", "The remaining notes are on the crystal's structure and ground state.", "A crystal with this formula and space group has been made, but this one began from another, predicted structure, and needn't have the same arrangement of atoms.", "In our tests on thirteen oxides of pentavalent V, the gap in r²SCAN was from 13% narrower than the measured one to 30% wider, and more often wider."], "caution": "The crystal's structure or ground state is in some doubt; see the notes after the results.", "values": {"static_permittivity": 13.5, "electronic_permittivity": 3.64, "ionic_permittivity": 9.89, "refractive_index": 1.91, "principal_refractive_indices": [1.838, 1.883, 2.002], "birefringence": 0.164, "reflectance_below_the_gap": 0.098, "electronic_polarisability_Å3_per_formula_unit": 17.6, "static_permittivity_tensor": [[17.9, -2.9, -2.9], [-2.9, 12.4, 1.2], [-2.9, 1.2, 10.3]], "electronic_permittivity_tensor": [[3.8, -0.16, -0.22], [-0.16, 3.64, 0.1], [-0.22, 0.1, 3.5]], "born_charges_e": [{"site": "Sr1", "mean": 2.76, "tensor": [[2.6, 0.03, 0.14], [-0.13, 3.04, -0.03], [0.31, -0.04, 2.64]]}, {"site": "Sr2", "mean": 2.8, "tensor": [[2.85, 0.15, 0.01], [0.24, 2.66, 0.06], [-0.11, -0.19, 2.89]]}, {"site": "V1", "mean": 4.17, "tensor": [[5.17, -0.64, -0.89], [-0.9, 3.94, 0.16], [-1.34, 0.62, 3.41]]}, {"site": "V2", "mean": 3.6, "tensor": [[3.73, -0.47, -0.4], [-0.2, 3.71, 0.23], [0.01, -0.02, 3.36]]}, {"site": "O1", "mean": -2.07, "tensor": [[-2.54, 0.9, 0.83], [0.95, -1.32, 0.01], [0.78, -0.01, -2.35]]}, {"site": "O2", "mean": -1.81, "tensor": [[-1.38, -0.63, 0.89], [-0.51, -1.7, 0.77], [0.64, 0.8, -2.36]]}, {"site": "O3", "mean": -1.85, "tensor": [[-2.57, 0.91, -0.92], [0.89, -1.39, 0.46], [-0.94, 0.45, -1.58]]}, {"site": "O4", "mean": -1.67, "tensor": [[-1.12, -0.21, -0.47], [-0.39, -2.1, -0.97], [-0.55, -1.02, -1.78]]}, {"site": "O5", "mean": -1.89, "tensor": [[-2.25, -0.88, 0.52], [-0.54, -2.36, 0.76], [0.71, 0.75, -1.06]]}, {"site": "O6", "mean": -1.89, "tensor": [[-1.59, -0.74, -0.43], [-0.96, -2.49, -0.72], [-0.39, -0.58, -1.58]]}, {"site": "O7", "mean": -2.15, "tensor": [[-2.89, 1.58, 0.72], [1.57, -1.98, -0.72], [0.88, -0.75, -1.57]]}], "infrared_active_frequencies_cm-1": [53, 95, 109, 127, 129, 145, 165, 177, 191, 199, 204, 217, 259, 290, 309, 339, 346, 376, 382, 402, 406, 458, 533, 649, 769, 800, 823, 854, 890, 936], "permittivity_that_each_adds": [0.91, 0.69, 0.22, 0.65, 0.8, 0.99, 0.42, 1.29, 0.63, 0.19, 0.28, 0.19, 0.67, 0.31, 0.12, 0.01, 0.02, 0.07, 0.01, 0.03, 0.06, 0.07, 0.35, 0.26, 0.09, 0.24, 0.18, 0.02, 0.06, 0.07], "other_optical_frequencies_cm-1": [61, 71, 99, 108, 117, 125, 141, 151, 153, 178, 191, 195, 205, 224, 259, 264, 273, 316, 331, 358, 378, 397, 415, 420, 450, 526, 683, 763, 811, 844, 860, 880, 951], "highest_polar_longitudinal_frequency_cm-1": 987}, "structure": {"cell": {"a": 6.844, "b": 7.13, "c": 7.233, "alpha": 88.55, "beta": 63.9, "gamma": 84.57}, "sites": [["Sr", "2i", 0.2142, 0.4235, 0.2256], ["Sr", "2i", 0.2486, 0.8496, 0.8225], ["V", "2i", 0.2193, 0.9405, 0.3467], ["V", "2i", 0.3191, 0.3382, 0.7292], ["O", "2i", 0.0319, 0.9031, 0.6233], ["O", "2i", 0.1496, 0.212, 0.9305], ["O", "2i", 0.1827, 0.4378, 0.599], ["O", "2i", 0.2351, 0.7798, 0.1798], ["O", "2i", 0.3848, 0.1087, 0.2311], ["O", "2i", 0.3891, 0.5122, 0.8412], ["O", "2i", 0.448, 0.8088, 0.4254]], "relaxed_in": "r²SCAN", "starting_structure": "a guess, made by putting other elements into another crystal's structure, and relaxing or resizing it with learned potentials"}, "ground_state": {"method": "r²SCAN", "program": "dft", "energy_above_hull_meV_per_atom": 14, "magnetic_order": "none"}, "notes_on_the_results": {"notes": ["Of the 9.89 that the ions add to the mean permittivity, 1.29 comes from the vibration at 177 cm⁻¹ (kinetic energy 51% O, 28% Sr and 22% V), 0.99 from that at 145 cm⁻¹ (41% Sr, 34% O and 25% V) and 0.91 from that at 53 cm⁻¹ (69% Sr and 22% O). The polar vibrations' mean frequency, weighted by what each adds and taken over inverse squares, is 122 cm⁻¹.", "The lowest optical vibration's kinetic energy is 69% Sr and 22% O, and the highest one's 80% O and 20% V.", "The structure's symmetry forbids piezoelectricity.", "The remaining notes are on the crystal's structure and ground state.", "The crystal lies 14 meV per atom above another structure of this formula, in space group P4_1."]}, "run_times": {"this_property": ["r²SCAN DFPT Γ-point phonons, permittivity and Born charges with their ground state (22 atoms, 36 k-points, further k-points of its own for the field's response): 59 s on 16 vCPUs (Intel Xeon)."]}}